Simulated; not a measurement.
{"formula": "Bi2W2O9", "space_group": "Pbcn", "property": "doping limits", "method": {"name": "r²SCAN supercells of the charged native defects, at one k-point, corrected for their size, and set against HSE06's band edges", "program": "VASP 6.6.1, with our DFT code for the band edges and the permittivity, and pydefect 0.10.1 for the correction", "known_error": "Where two crystals' limits differed by 0.75 eV or more, the one with the lower value had reached the higher measured carrier density in 26 of 26 p-type pairs, mostly against three oxides, and 36 of 47 n-type ones, and in wide gaps the limits can be too hopeful by 0.7 eV or more."}, "notes": ["The limits are from vacancies of Bi, W and O; interstitial Bi, W and O; the antisites O on Bi, O on W, Bi on O, W on O, W on Bi and Bi on W. Of the sites of O, only three were calculated. Net charges are in brackets, with any spin. With its electrons paired, each is taken at its usual charges, or, if it has none, at growing charges of both signs, up to one that is too great for it, and beyond 4 only as far as its ions' full charges lead. Unpaired electrons are tried where one of those states has a level for them. A listed state needn't be the defect's stable one anywhere in the gap, and at a high charge may include carriers that the host traps beside it. The supercell has 208 atoms, and its images lie 10.9 Å apart. There, at one mean-value k-point, away from Γ, VASP relaxed 112 defect structures with PBEsol, and then, with r²SCAN, each defect's best at each charge that it held. A relaxation stops, often at its first step in the second functional, once it is predicted to gain under 4 meV more in the first or 8 meV in the second, and that gain is counted. One that runs out of steps may have up to 50 meV left. The size correction (after Kumagai and Oba) uses a static permittivity of 31 to 56 by axis.", "A limit is the Fermi level at which the first of these native defects costs nothing, and says nothing of whether a dopant dissolves or is shallow."], "values": {"host_band_gap_eV": 3.57, "p_type_limit_above_valence_band_eV": 1.46, "n_type_limit_below_conduction_band_eV": 0.19, "growth_for_these_limits": "the best for each doping", "are_only_lower_bounds": true}, "structure": {"cell": {"a": 23.837, "b": 5.437, "c": 5.458}, "sites": [["Bi", "8d", 0.1963, 0.2282, 0.134], ["W", "8d", 0.0764, 0.2543, 0.6666], ["O", "4c", 0, 0.6911, 0.25], ["O", "8d", 0.0655, 0.0423, 0.4256], ["O", "8d", 0.0879, 0.4695, 0.9937], ["O", "8d", 0.1514, 0.1809, 0.7269], ["O", "8d", 0.2498, 0.0121, 0.414]], "relaxed_in": "r²SCAN", "starting_structure": "a measured one from the Crystallography Open Database"}, "ground_state": {"method": "r²SCAN", "program": "our DFT code", "energy_above_hull_meV_per_atom": 0, "magnetic_order": "none"}, "notes_on_the_results": {"notes": ["Aligned by the mean electrostatic potential, HSE06's valence-band top lies 0.51 eV below r²SCAN's, and its conduction-band bottom 0.33 eV above r²SCAN's, whose gap is 2.73 eV with the supercell's settings. These values leave out spin–orbit coupling, which narrows the ground state's gap by 0.09 eV. HSE06 can make a gap this wide too narrow, and both limits too hopeful. In our tests the limits were up to 0.7 eV too hopeful in main-group oxides and nitrides, and the gaps fell shortest in salts, while those of titanates and a tantalate were about right. The chemical potentials are bounded by the crystal's competing phases, calculated in our DFT code with r²SCAN at 0 K, and by O₂ at 1000 K and 1 bar, with free energies from CODATA and the NIST-JANAF tables. Any lower form of its own formula is ignored.", "p-type limit: 1.46 eV, counted from the valence-band top into the gap. With the Fermi level there, interstitial Bi (3+) costs nothing. This is in the growth that favours p-type doping most, with chemical potentials, counted from the elements at 0 K, of −2.05 eV for Bi, −5.95 eV for W and −1.10 eV for O, in equilibrium with O₂ gas at 1000 K and 1 bar and solid WO₃ from the Materials Project.", "In that growth, with the Fermi level at the valence-band top, the formation energies, in the order in which the donors would pin it, are −4.39 eV for interstitial Bi (3+), −2.73 eV for the O vacancy (2+), −6.08 eV for Bi on O (5+), −3.41 eV for W on Bi (3+), −6.80 eV for interstitial W (6+), −8.77 eV for W on O (8+), −4.15 eV for Bi on O (4+, spin 1/2), −1.91 eV for interstitial Bi (2+, spin 1/2), −6.58 eV for W on O (7+, spin 1/2), −4.18 eV for W on O (6+), −2.61 eV for interstitial Bi (5+), −1.36 eV for interstitial Bi (4+, spin 1/2), −1.59 eV for W on O (5+, spin 1/2), −0.79 eV for Bi on O (3+), −0.18 eV for W on Bi (2+, spin 1/2), 0.49 eV for W on O (4+, spin 1), 1.16 eV for Bi on O (2+, spin 1/2), 2.73 eV for W on O (3+, spin 1/2), 3.86 eV for O on Bi (3+), 4.24 eV for O on Bi (2+, spin 1/2), 5.18 eV for W on O (2+), 4.11 eV for Bi on O (+) and 4.97 eV for O on Bi (+). Where a defect costs more at a greater charge, by these energies it never takes that charge with the Fermi level in the gap. Interstitial Bi (3+) has 8 O at 2.32 to 2.80 Å.", "n-type limit: 0.19 eV, counted from the conduction-band bottom into the gap. With the Fermi level there, the Bi vacancy (3−) costs nothing. By HSE06's edges that is too near the edge to tell whether n-type doping is hindered. This is in the growth that favours n-type doping most, with chemical potentials, counted from the elements at 0 K, of 0.00 eV for Bi, −1.85 eV for W and −2.47 eV for O, in equilibrium with elemental Bi and solid WO₃ from the Materials Project.", "In that growth, with the Fermi level at the conduction-band bottom, the formation energies, in the order in which the acceptors would pin it, are −0.57 eV for the Bi vacancy (3−), 0.16 eV for Bi on W (3−), 1.16 eV for the W vacancy (6−), 1.14 eV for interstitial O (2−), 2.94 eV for the W vacancy (5−, spin 1/2), 1.83 eV for Bi on W (2−, spin 1/2), 2.21 eV for the Bi vacancy (2−, spin 1/2), 3.78 eV for O on Bi (3−), 7.04 eV for O on W (4−), 5.37 eV for O on Bi (2−, spin 1/2), 2.69 eV for interstitial O (−, spin 1/2), 8.30 eV for O on W (3−, spin 1/2), 3.25 eV for Bi on W (−), 3.54 eV for Bi on O (−), 10.66 eV for O on W (2−), 6.69 eV for O on Bi (−) and 13.05 eV for O on W (−, spin 1/2). Around the Bi vacancy (3−), its 6 nearest O (at first 2.18 to 2.52 Å away) move about 0.2 Å outwards.", "O on W (2+) and O on W (+) are left out, since each doesn't hold that charge here, and takes electrons from the valence band or from distant atoms. O on Bi (5−), O on Bi (4−), O on W (6−), O on W (5−), Bi on O (3−), Bi on O (2−), W on O (2−) and W on O (−) are left out, since each doesn't hold that charge here, and gives electrons to the conduction band or to distant atoms. Whether a defect holds a charge was tested only in PBEsol or r²SCAN, so a state that is left out might be held with the Fermi level between r²SCAN's band edge and HSE06's. The n-type limit lies beyond r²SCAN's own band edge, so such a state could pin the Fermi level sooner. One of the runs for each of W on O (6+) and O on W (6−) gave no usable energy, so a cheaper form may have been missed. A hole or an electron in a wide orbital that is made of a band's own states is taken to move with that band's edge from r²SCAN to HSE06. The formation energies above include that change, which is 0.33 eV for W on Bi (2+, spin 1/2) and 0.66 eV for Bi on O (−).", "A self-trapped electron in the perfect crystal, which isn't counted here, costs nothing with the Fermi level perhaps 0.20 eV below the conduction-band bottom, so by this method it pins the Fermi level there first.", "The remaining notes are on the crystal's structure and ground state.", "Without spin–orbit coupling, a wide gap in r²SCAN of an oxide of Bi is typically within about 10% of the measured edge of absorption."]}, "run_times": {"this_property": ["Our DFT code, r²SCAN single point (52 atoms, 18 k-points): 34 s on 4 vCPUs (AMD EPYC).", "Our DFT code, HSE06 single point with band energies (52 atoms, 18 k-points, bands at 4 k-points): 5.3 min on 32 vCPUs (AMD EPYC).", "Our DFT code, r²SCAN single point with band energies (52 atoms, 30 k-points, bands at 4 k-points): 18 s on 16 vCPUs (AMD EPYC).", "Our DFT code, r²SCAN DFPT Γ-point phonons, permittivity and Born charges with their ground state (52 atoms, 24 k-points, further k-points of its own for the field's response): 6.8 min on 16 vCPUs (AMD EPYC).", "pydefect, finite-size charge corrections, 152 runs: 2 to 6 s each on 4 vCPUs, summing to 9.7 min.", "Its runs, timed or not, include those on the perfect crystal, and any on an element, but not those behind its hull of competing phases."]}}